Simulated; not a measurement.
{"formula": "PbAcO2F", "space_group": "P2_1/m", "property": "effective masses", "method": {"name": "r²SCAN without spin–orbit coupling or phonons, as the bare bands' conductivity masses, averaged over each edge's carriers at 300 K", "program": "The DFT code and BoltzTraP2 26.3.1", "known_error": "In our tests against HSE06 with spin–orbit coupling, r²SCAN's mean masses were 8% off for the electrons of 12 semiconductors and 13% off for the holes of nine, which were mostly too light."}, "notes": ["A carrier's mass is the harmonic mean over directions.", "The distance to the next band is the least at one k-point, among the states within 0.1 eV of the edge.", "Spin–orbit coupling on its heavy atoms can change the masses markedly.", "Coordinates of k are in the reciprocal axes of the conventional cell.", "The remaining notes are on the crystal's structure and ground state.", "The gap in r²SCAN is typically 20 to 30% too narrow, by our tests."], "values": {"electron_mass_mₑ": 0.82, "electron_masses_by_direction_mₑ": {"along b": 0.65, "at 14° from the normal to the bc plane": 0.67, "at 14° from c": 1.7}, "electron_density_of_states_mass_mₑ": 0.88, "effective_density_of_conduction_states_at_300_K_per_cm3": 2.1e+19, "conduction_bottom_at": "zone-boundary point k = (0, 0, 0.5)", "distance_to_the_next_conduction_band_eV": 0.19, "hole_mass_mₑ": 1.6, "hole_masses_by_direction_mₑ": {"along a": 0.8, "along b": 2.3, "normal to the ab plane": 4.6}, "hole_density_of_states_mass_mₑ": 1.8, "effective_density_of_valence_states_at_300_K_per_cm3": 6.3e+19, "valence_top_at": "Γ", "distance_to_the_next_valence_band_eV": 1.0}, "structure": {"cell": {"a": 7.047, "b": 4.103, "c": 8.015, "beta": 111.72}, "sites": [["Pb", "2e", 0.2345, 0.25, 0.043], ["Ac", "2e", 0.7535, 0.25, 0.5531], ["O", "2e", 0.3846, 0.25, 0.3598], ["O", "2e", 0.8844, 0.25, 0.8843], ["F", "2e", 0.1393, 0.25, 0.5969]], "relaxed_in": "r²SCAN", "starting_structure": "a calculated one from the Alexandria database"}, "ground_state": {"method": "r²SCAN", "program": "dft", "energy_above_hull_meV_per_atom": 72, "magnetic_order": "none"}, "run_times": {"this_property": ["r²SCAN single point with band energies, 2 runs (10 atoms, 50 k-points): 18 s (bands at 5 k-points) and 40 s (bands at 72 k-points) on 4 vCPUs (Intel Xeon).", "r²SCAN single point with band energies, 4 runs (10 atoms, 50 k-points): from 29 s to 37 s (both of those: bands at 320 k-points) on 16 vCPUs (Intel Xeon), summing to 2.1 min.", "BoltzTraP2, band interpolation and Boltzmann transport (10 atoms, 3 bands, 577 irreducible k-points): 22 s on 4 vCPUs (Intel Xeon).", "Together these used 39 vCPU-minutes."]}}